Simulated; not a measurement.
{"formula": "WMo3", "space_group": "Cmcm", "property": "surface energy and work function", "of": {"face": "(0 1 0)", "termination": "WMo3, with WMo3 at 2.23 Å beneath it as cut"}, "method": {"name": "r²SCAN on a slab", "program": "dft", "known_error": "In our r²SCAN tests, work functions were 0.2 eV too low on average and up to 0.7 (37 faces of 16 crystals), and five elements' mean surface energies within 21% of measurement; compounds' are untested."}, "notes": ["The surface stress is rough: in our test on one face of a metal, it went from 0.8 to 1.9 N/m with the mesh and the thickness.", "The cut breaks 28.4 Mo–Mo (2.73 to 3.16 Å) and 28.4 W–Mo (2.74 to 3.16 Å) bonds per nm², for the two new faces together.", "The slab is bare and stoichiometric. A learned potential (PET-OMat) chose its cut and starting positions, from which r²SCAN relaxed it. A reconstruction may have been missed, and no other thickness was tried.", "The values leave out spin–orbit coupling."], "values": {"surface_energy_J_per_m2": 3.14, "work_function_eV": 4.65, "tensile_surface_stress_averaged_over_directions_N_per_m": 3.4, "outer_atoms_move_out_from_slab_middle_A": {"W": -0.11, "Mo": -0.08}}, "structure": {"cell": {"a": 6.311, "b": 8.927, "c": 4.462}, "sites": [["W", "4c", 0, 0.1243, 0.25], ["Mo", "4c", 0, 0.6257, 0.25], ["Mo", "8g", 0.2496, 0.375, 0.25]], "relaxed_in": "r²SCAN", "starting_structure": "a calculated one from the Alexandria database", "slab": {"atoms": 24, "thickness_A": 13.4, "surface_cell": {"a": 4.46, "b": 6.31, "gamma": 90.0}}}, "ground_state": {"method": "r²SCAN", "program": "dft", "energy_above_hull_meV_per_atom": 3, "magnetic_order": "none"}, "run_times": {"this_property": ["The learned potential PET-OMat, first guess at the structure, which DFT may not use (8 atoms): 10 s on 4 vCPUs (AMD EPYC).", "The learned potential PET-OMat, screening and relaxations of candidate slabs, 3 runs (at most 112 atoms): from 29 s (1 face) to 71 s (12 faces) on 16 vCPUs, summing to 2.4 min.", "r²SCAN relaxation in a fixed cell, 3 runs (24 atoms, cell with vacuum): from 18 s (49 k-points, 5 steps) to 30 s (63 k-points, 5 steps) on 16 vCPUs, summing to 75 s.", "r²SCAN single point, 6 runs: from 13 s (8 atoms, 1,500 k-points) to 28 s (24 atoms, 130 k-points, cell with vacuum) on 16 vCPUs (AMD EPYC), summing to 2.0 min.", "Together these used 92 vCPU-minutes.", "These runs were for 3 cuts of its faces together."]}}